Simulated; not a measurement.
{"step": "Ru(C2H5)(CO)* → Ru(C2H5)* + CO*", "face": "Ru(0001)", "about": "Part of a network of reactions for the thermal atomic layer deposition of Ru on itself. The slab was cut from the crystal at rev-vdW-DF2's lattice (a = 2.711, c = 4.276 Å), and is 6.4 Å thick, with its lowest 50% of atoms held. In rev-vdW-DF2's tests of this slab with Cl, CO and an adatom, a finer k-mesh than the energies' moved an energy of adsorption by up to 0.01 eV (0.5%), a wider cell (where the site was the same) by 0.01 eV (0.6%), and more held layers by 0.07 eV (3.3%), where the percentages are of those energies' mean size.", "method": "Plane-wave PAW DFT in our DFT code. rev-vdW-DF2 made the structures and vibrations, from starts that learned potentials proposed, and r²SCAN+rVV10, optB88-vdW and RPBE are single points on those structures. optB88-vdW is close kin to rev-vdW-DF2, so their agreement shows little, and RPBE has no dispersion, so it binds large fragments too weakly. A star marks what is adsorbed. Each fragment is alone in its cell on a clean face, where a film that grows is crowded and rough. Energies are electronic, with no zero-point energy unless they say so. The slab is Ru64, with its lowest 32 atoms held, in a cell of 1.02 nm² by 25 Å, with a dipole correction. Its k-mesh is 2×2 shifted for structures and 3×3 shifted for energies, which are extrapolated from a Gaussian smearing of 0.2 eV. Each energy had a search for lower electronic states. rev-vdW-DF2's also tested for a magnet, and the other methods have spin only where it found one. Wavenumbers are with the slab held still, so by the reduced mass the stretch of a bond to one of its atoms is too low, by up to about half where that atom is much the lighter. Reactants and products are each at their lowest found, and apart, from runs that aren't among those timed here. Atoms count as bonded within 1.22 times the sum of their covalent radii plus 0.1 Å, and hollows of different stacking aren't told apart.", "search": "The learned potential PET-MAD began 18 scans and 40 guesses with the bonds half made, and refined the lowest, which it also tried at 24 other places. Another learned potential climbed from 32 copies of the lowest tops. DFT tried 5 of the lowest paths, and a lower one may exist. Moves between sites and conformers are taken to be faster than the step. One calculator jumped between all these structures, which is the likely cause of any warning on its trajectory's energy.", "known_errors": ["Against 15 barriers of small molecules on Ru, Rh, Ir and NiAl, derived from measurements (three are those of functionals that match molecular beams, one of them RPBE), the mean absolute error was 0.41 eV (46% of the mean size) in rev-vdW-DF2, 0.50 (55%) in r²SCAN+rVV10, 0.35 (39%) in optB88-vdW and 0.16 (18%) in RPBE. On average rev-vdW-DF2 put the 7 from the gas 0.56 eV (77%) too low, the 5 splittings on the surface 0.29 eV (31%) too low and the 3 recombinations 0.28 eV (22%) too high. In rev-vdW-DF2, 29 differences between them of over 0.2 eV (0.87 on average) were 58% off, and 86% had the right sign. So rev-vdW-DF2 missed our pass mark (0.2 eV and 25%, with differences under 50% off and 85% right in sign). RPBE met it. Trends between faces are barely tested. No measured case had a halogen, a precursor or a large ligand, or was on Mo or a silicide.", "In all 26 whole reactions that were checked against tabulated enthalpies (of metal halides, carbonyls and RuO₄), all four methods put the way from the gaseous precursor to the film too far uphill, by a mean 1.6 to 1.9 eV a molecule (47% to 57% of the mean size). Their spread doesn't show this error, and how it's shared among the steps is unknown.", "A random 162 steps were searched again on PET-MAD alone, about three times as hard and from another seed. In rev-vdW-DF2 its top was over 0.1 eV lower (about 14% of a typical barrier) in 24, and that much higher in 11. Only 10 of the lower ones were converged saddles that lead to the products, and those were at most 0.5 eV lower.", "As a test of the program alone, VASP made r²SCAN+rVV10 single points on the same structures for 1099 steps of smaller fragments without spin. Its barriers differed from our DFT code's by a mean 0.004 eV (0.6% of their mean size), and by at most 0.03."], "outcome": "The top is a saddle that was converged on DFT's forces, with a negative curvature along its mode. DFT relaxations from its two sides gave the structures before and after it. Those could stop at 0.05 eV/Å, so either may be a shelf and no true minimum.", "top_above_the_reactants_eV": {"rev-vdW-DF2": 0.29, "r²SCAN+rVV10": 0.32, "optB88-vdW": 0.26, "RPBE": 0.26, "range": "0.06 eV, 21% of their mean size (0.06 eV without RPBE)"}, "reaction_energy_eV": {"rev-vdW-DF2": -0.07, "r²SCAN+rVV10": -0.06, "optB88-vdW": -0.13, "RPBE": -0.3, "range": "0.24 eV, 171% of their mean size (0.07 eV without RPBE)", "signs": "agree"}, "rates": {"about": "By transition-state theory, at kT/h over the highest in free energy of the top and the two sides, with no tunnelling, diffusion or count of equivalent paths. Where two fragments meet, a constant is per site, and is to be multiplied by both coverages. The adsorbate's atoms vibrate harmonically on a rigid slab, with imaginary modes and those under 50 cm⁻¹ raised to that, which understates the entropy of what is loosely bound.", "°C": [200, 300, 400], "forward": {"rev-vdW-DF2_zero_point_change_to_the_top_eV": -0.02, "rev-vdW-DF2_prefactor_over_the_top_at_300_°C_per_s": "1.3e+13", "log10_rate_constant_per_s": {"rev-vdW-DF2": [10.2, 10.7, 11.1], "r²SCAN+rVV10": [9.9, 10.5, 10.9], "optB88-vdW": [10.5, 11.0, 11.4], "RPBE": [10.5, 11.0, 11.3], "range": [0.6, 0.5, 0.5], "range_without_RPBE": [0.6, 0.5, 0.5]}}, "backward": {"rev-vdW-DF2_zero_point_change_to_the_top_eV": -0.03, "rev-vdW-DF2_prefactor_over_the_top_at_300_°C_per_s": "1.8e+12", "log10_rate_constant_per_s": {"rev-vdW-DF2": [8.7, 9.3, 9.8], "r²SCAN+rVV10": [8.4, 9.1, 9.6], "optB88-vdW": [8.4, 9.1, 9.6], "RPBE": [6.5, 7.5, 8.3], "range": [2.2, 1.8, 1.5], "range_without_RPBE": [0.3, 0.2, 0.2]}}}, "in_rev-vdW-DF2": {"apart": {"Ru(C2H5)(CO)*": "Ru to 4 Ru; C to 3 Ru; O to 1 Ru", "Ru(C2H5)*": "Ru to 3 Ru", "CO*": "C to 1 Ru"}, "along_the_path": {"before": {"eV_against_the_top_on_the_structures_mesh": -0.31, "parting_Ru1–C9_Å": 2.0, "bonded": "Ru to 3 Ru; C to 3 Ru; O to 1 Ru"}, "top": {"eV_against_the_top_on_the_structures_mesh": 0.0, "parting_Ru1–C9_Å": 2.31, "bonded": "Ru to 3 Ru; C to 1 Ru"}, "after": {"eV_against_the_top_on_the_structures_mesh": -0.33, "parting_Ru1–C9_Å": 3.49, "bonded": "Ru to 3 Ru; C to 1 Ru"}}, "at_the_top": {"bonds_to_the_slab_Å": {"Ru1–Ru(s)": [2.37, 2.41, 2.64], "C9–Ru(s)": [1.96]}, "own_bonds_Å": {"Ru1–C2": 2.08, "Ru1–C5": 2.46, "C2–C5": 1.5, "C5–H7": 1.16, "Ru1–C9": 2.31, "C9–O10": 1.2}, "bader_charge_e": -0.24, "bader_charges_e": {"Ru1": 0.29, "C2": -0.18, "C5": -0.03, "C9": 0.64, "O10": -1.1}, "work_function_eV": {"clean": 5.3, "with_it": 4.79}, "d_band_centre_of_the_bonded_atoms_when_clean_eV": -1.46, "largest_move_of_a_slab_atom_Å": 0.15, "wavenumbers_cm-1": "175i 52 60 68 97 115 136 171 201 264 297 343 358 484 622 841 859 1020 1028 1124 1342 1387 1413 1464 1685 2355 2977 2999 3047 3076", "structure_Å": "Ru1 0.00 0.00 1.84; C2 0.94 -0.15 3.69; H3 0.74 0.75 4.29; H4 2.00 -0.37 3.60; C5 0.02 -1.31 3.92; H6 -0.71 -1.16 4.73; H7 -0.66 -1.51 3.01; H8 0.55 -2.27 4.02; C9 -2.08 1.01 1.78; O10 -2.04 1.05 2.98; Ru(s) -1.69 -0.96 0.05; Ru(s) 1.23 -0.94 0.05; Ru(s) -0.21 1.61 0.06; Ru(s) -2.94 1.45 0.07"}}, "run_times": ["a search for a fragment's poses with the learned potential PET-MAD (74 atoms): 213 s on 16 vCPUs (AMD EPYC).", "a search for a step's saddles with the learned potential PET-MAD (74 atoms): 911 s on 16 vCPUs (AMD EPYC).", "rev-vdW-DF2 search for a saddle and its ends in our DFT code, with the learned potential PET-MAD choosing the steps, 2 runs (74 atoms): 791 to 3,277 s each on 16 vCPUs (AMD EPYC).", "rev-vdW-DF2 relaxation of a slab in our DFT code (64 atoms): 29 s on 16 vCPUs (AMD EPYC).", "rev-vdW-DF2 single point on a slab in our DFT code, with a search for lower electronic states, 3 runs (64 to 74 atoms): 18 to 319 s each on 16 vCPUs (AMD EPYC).", "r²SCAN+rVV10 single point on a slab in our DFT code, with a search for lower electronic states, 2 runs (64 to 74 atoms): 115 to 144 s each on 16 vCPUs (AMD EPYC).", "optB88-vdW single point on a slab in our DFT code, with a search for lower electronic states, 2 runs (64 to 74 atoms): 35 to 43 s each on 16 vCPUs (AMD EPYC).", "RPBE single point on a slab in our DFT code, with a search for lower electronic states, 2 runs (64 to 74 atoms): 31 to 56 s each on 16 vCPUs (AMD EPYC).", "searches for saddles and their ends with a learned potential, and not DFT (74 atoms): 24 s on one shared H100.", "rev-vdW-DF2 force constants of an adsorbate by finite differences in our DFT code, 2 runs (74 atoms): 358 to 385 s each on 16 vCPUs (AMD EPYC)."]}